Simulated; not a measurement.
{"formula": "Zn2In2O5", "space_group": "R3m", "property": "refractive index and optical absorption", "method": {"name": "r²SCAN by independent particles, moved to HSE06's gap, without excitons, local fields, phonons or spin–orbit coupling", "program": "dft", "known_error": "In our tests on 54 crystals with direct gaps over 1.2 eV, it missed the refractive index measured below the gap by 3% on average, while Abbe numbers were about a quarter too high, and absorption near the edge was often only half the measured."}, "notes": ["The onsets share the error of HSE06's gap. In our tests on 31 oxides and halides of Zn, Cd, Ga, In, Ge, Sn or Sb, HSE06's gap was nearly always narrower than the measured one, by 0.55 eV on average.", "The remaining notes are on the crystal's structure and ground state.", "The gap of an oxide of Zn, Cd, In or tetravalent Sn in r²SCAN is often half the real one."], "structure": {"cell": {"a": 3.433, "c": 34.108}, "sites": [["Zn", "3a", 0, 0, 0], ["Zn", "3a", 0, 0, 0.1592], ["In", "3a", 0, 0, 0.4132], ["In", "3a", 0, 0, 0.5793], ["O", "3a", 0, 0, 0.0805], ["O", "3a", 0, 0, 0.2165], ["O", "3a", 0, 0, 0.3495], ["O", "3a", 0, 0, 0.4772], ["O", "3a", 0, 0, 0.9429]], "relaxed_in": "r²SCAN", "starting_structure": "a calculated one from the Alexandria database"}, "values": {"refractive_index_at_long_wavelengths": 1.98, "electronic_permittivity": 3.93, "refractive_index_at_589_nm": 2.08, "refractive_index_at_589_nm_by_polarisation": {"across c": 2.09, "along c": 2.06}, "birefringence_at_long_wavelengths": 0.029, "birefringence_at_589_nm": 0.027, "abbe_number": null, "onset_of_direct_absorption_at_1_per_μm_eV": 2.57, "onset_above_band_gap_eV": 0.11, "onset_of_direct_absorption_at_10_per_μm_eV": 3.41, "direct_absorption_at_589_nm_per_μm": 0, "efficiency_of_an_ideal_solar_cell_0.5_μm_thick_by_direct_absorption_percent": 10.9}, "measured": ["Measured on Zn2In2O5 (phase not stated): refractive index 2.4 (film, approximate value)."], "ground_state": {"method": "r²SCAN", "program": "dft", "energy_above_hull_meV_per_atom": 94, "magnetic_order": "none"}, "notes_on_the_results": {"notes": ["Every transition is moved up by 1.15 eV, which makes the least direct gap 2.46 eV, as in HSE06. That is also its band gap.", "The transition across r²SCAN's least direct gap, at Γ, is weak: its Kane energy 2|p|²/m is 0.25 eV, as a mean over polarisations (0.38 across c and 0.00 along c). That is summed over the 2 transitions within about 0.03 eV of the lowest. The first transition at that point whose mean Kane energy is 1 eV or more lies 0.09 eV higher.", "Some polarisation reaches 1 per μm at 2.55 eV, and at 2.71 eV all of them do, a spread of 0.16 eV. By axis, it is first reached at 2.55 eV across c and 2.71 eV along c.", "The mean index rises by 0.1679 from 656 to 486 nm, for an Abbe number of 6.4, which doesn't count, since the crystal absorbs at or near those wavelengths.", "Sunlight (AM1.5G) offers 6.8 mA/cm² above the band gap of 2.46 eV, of which a film 500 nm thick on a mirror, with no reflection at its front, absorbs 5.5. With only the radiative loss of a perfect absorber with that gap, a film's efficiency would be 10.9%."]}, "run_times": {"this_property": ["HSE06 single point with band energies (9 atoms, 128 k-points, bands at 1 k-point): 21 s on 16 vCPUs (Intel Xeon).", "r²SCAN single point with independent-particle optics, 2 runs (9 atoms, 128 k-points): 9 s (1 k-point for the optics, 13 empty bands) and 3.3 min (27 empty bands) on 4 vCPUs (AMD EPYC).", "Together these used 20 vCPU-minutes."]}}